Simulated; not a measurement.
{"film": "Mo", "face": "Mo(111)", "precursor": "Mo((CH3)3CN)2(N(CH3)2)2", "co_reactants": ["H2O"], "about": "A calculated cycle of thermal atomic layer deposition (ALD), in growth on one face of the film itself, so it says nothing of nucleation on another material. Its values are calculated, and use a measurement only where they say so. The precursor and the process may never have been tried, and volatility wasn't calculated. * marks an adsorbed species, (g) a gas and (s) a solid. Formulas show which atoms are joined, and no multiple bonds.", "caveat": "In rev-vdW-DF2's tests of this slab with Cl, CO and an adatom, a finer k-mesh than the energies' moved an energy of adsorption by up to 0.03 eV (1.5%), a wider cell (where the site was the same) by 0.010 eV (0.6%), and more held layers by 0.06 eV (3.7%), where the percentages are of those energies' mean size.", "series": ["Thermal ALD on Mo(111) with H2O, in which the metal's precursor changes", "Thermal ALD on Mo(111) from Mo((CH3)3CN)2(N(CH3)2)2, in which the co-reactant changes", "Thermal ALD from Mo((CH3)3CN)2(N(CH3)2)2 and H2O, in which the film or its face changes"], "conditions": "Mo((CH3)3CN)2(N(CH3)2)2 at 10 Pa for 2 s, then H2O at 100 Pa for 10 s, each followed by 5 s in vacuum.", "method": {"slab": "The slab was cut from the crystal at rev-vdW-DF2's lattice (a = 3.149 Å), and is 9.7 Å thick, with its lowest 50% of atoms held. In rev-vdW-DF2 its surface energy is 8% above that of the lowest face that was tried, (110).", "dft": "Plane-wave PAW DFT in our DFT code. Each adsorbed fragment and each step was calculated alone on a slab about 11 to 14 Å wide. Learned potentials proposed poses and paths, and rev-vdW-DF2 gave the structures and the adsorbates' harmonic vibrations. r²SCAN+rVV10, optB88-vdW and RPBE are single points on those. optB88-vdW is close kin to rev-vdW-DF2, so their agreement shows little. RPBE has no dispersion, and can leave a molecule unbound on those structures, which acts as a false barrier to its landing, so its kinetics means little for bulky precursors.", "network": "The steps were listed by rule: the loss of each ligand, the scissions of small fragments, chosen transfers of H and of ligands, and the ways to volatile products. A step outside that list may be faster. A metal complex or silane that any of our cycles doses is taken only in the pose in which it lands, even where a step makes it on the face. Some have a form that is lower by 0.2 to about 2 eV, so such a step can be far too slow. A larger ligand breaks down only by the one or two routes that a rough search with the learned potential PET-MAD found easiest, and takes H in one order. That choice matters: for one Ru precursor, adding other cycles' carbon fragments cut the growth 7 to 600 times, and the precursor's own deposition thousands of times.", "rates": "Harmonic transition-state theory, on the adsorbates' own modes less a saddle's lowest, with those under 50 cm⁻¹ raised to that, and ideal gases with their full entropy. There's no tunnelling, and equivalent paths count once. Diffusion and a molecule's landing in its adsorbed state are assumed to have no barrier. An atom joins or leaves a solid, with no barrier, as a bare adatom. On a flat face a lone one usually lies well above the solid, so the last ligand may leave more easily at a real step or island. A metal atom can also do so with one of the face's O, as at a kink, and in a further run with one halogen. Either can give etching, which may or may not be real. Where DFT's layers of a compound film's own elements, or of Al or Zn, gather into islands, atoms also pass straight between those and the solids, which can speed etching as well as growth, though a step's values are a lone adatom's. Other atoms first have to leave theirs.", "simulation": "Our own mean-field rate equations, with 15 sites a nm² and nothing fitted to measurements, ran from the clean face for up to 100 cycles. Residues can go on building up for thousands, so even a growth that isn't marked as still changing may later fall, or stop. By-products never return, one with a metal, Si or B but no C or H leaves no faster than its vapour pressure in that functional allows (where it isn't also a reactant, and the calculated solids and 100 Pa of O2 can make it up; RPBE's is often many powers of ten above the others', and can give false etching), and the face keeps its structure. In a cycle, residues stay on top and block the face, and a solid that their chemical potentials favour is only noted. The precursor was also run by itself, on the steps that all its cycles on this face share, and once more with its metal's carbides, nitrides, oxides and phosphides free to grow and one atomic layer of the film within reach. Any carbon of its own can also become graphite, with no barrier, in a third such run, and in no other. In those three its own O, and its N except on a nitride, are crowded as its other fragments are. No other solid has a surface of its own, so the model can miss the growth of an oxide that ends a real window. The cycles ended sooner only where they repeated exactly, or were very slow to integrate. Any others are marked as still changing if their deposit varied by over 5% plus 0.005 atoms a nm² in the last 30, unless they swing. A swing's mean can depend on the time steps. Bare foreign adatoms that are under 1e-20 a site name no solid, unless the face also holds islands of them, or bare carbon chains.", "crowding": "A fragment's binding weakens as in DFT's layers of it, or of one with the same two or more atoms other than H, and steeply beyond the densest, which a small cell can make too sharp for a large ligand. Any other, and NH3, is raised by the layer's spreading pressure times its van der Waals footprint, and if it's volatile by at most its binding. Any attraction in DFT's layers is left out, unless single atoms gather into islands. A gas with a calculated vapour pressure counts as volatile above 1e-4 Pa, a sharp switch that can itself start or stop the growth. Only this cycle's own layers lend their curves, so another cycle on this face may crowd the same fragment differently. A molecule that may lie on top of the layer takes almost no room, so one that evaporates slowly can pile up past a layer. A metal complex's saddle is raised as its reactants are, and any other by the mean of its two sides. There are no hydrogen bonds between unlike species, so NH3 and H2O are hindered too much. In 5678 of our rev-vdW-DF2 calculations of a fragment or a saddle in a layer of another, made after this rule was chosen, the mean rise was 0.52 eV, and 0.80 eV by this rule, whose mean error was 0.50 eV (77% of the rises' mean size). 40% of those layers were of O, CO, Cl or F, and 75% on pure metals. A full layer can jam, since a step's products need their whole size in it, which can give a false lack of growth. Growth can be very sensitive to those sizes: making one residue 7% smaller cut one cycle's a hundredfold, and giving fragments that differ only in H their own sizes, in place of one, moved some onsets by over 200 K, in several functionals alike. The model also assumes that H crowds only H, that bare metal atoms crowd only each other, that a co-reactant's own O, N, halogen, Si, B, Al or Zn species crowd only each other (but for O beside a halide or oxide precursor), and that all the rest crowd each other. In DFT's layers those groups do crowd each other. The assumption stands in for a real layer's defects and for reactions on top of it, so the groups' amounts can add up to more than a real face holds. One further run has a single group. Where a layer was calculated in two cells, and its lone fragment binds more strongly in the wider one than in the narrower, that gain is left out, as is any smaller repulsion."}, "checks_against_measurements": ["This model missed our pass mark against published processes (70% of each outcome right, and temperatures within 50 K, better than guessing their median and 75% in order). So did an earlier version, whose cases guided its changes. It ran at its own doses, on flat faces, and is fitted to no case, but wasn't built blind to any. Growth counted, self-limited or not, at any temperature that the paper tried, unless one foreign solid stayed favoured. The figures are rev-vdW-DF2's. Its new cases are too few for a pass. Of 6 processes that grew the metal, it grew it in 3, but all of those are just old cases with one more dose. In 6 that grew an oxide or a nitride, it grew no metal, but nothing else either. For 7 precursors, its temperatures of decomposition were a mean 219 K from the published ones (42% of the absolute temperature; +162 K with its sign), or 120 K (23%; +40 K) if their carbon can become graphite, against 85 K for guessing their median. Many of the published ones are only upper bounds, and one is disputed. On the old cases, which are no test of the changes, it grew the metal in 19 of the 24 that did (RPBE in 4, and rev-vdW-DF2 in 2 if every adsorbate crowds every other), and wrongly in 3 of the 11 that didn't. It was off by 78 K (16%; +58 K) in 18 lowest reported temperatures of growth, against 47 K for guessing, and by 267 K (50%; +255 K) in 8 of decomposition, or 126 K (24%; +37 K) with graphite, against 86 K. Temperatures outside 50 to 650 °C count as those ends, and without graphite 9 of the 15 precursors didn't decompose below 650 °C. Most of the processes that grew the metal burn the ligands of Ru, Rh or Ir, and none confirms the model's growth from a chloride, or of a silicide or an aluminide.", "The model also missed our pass mark on published processes for Co, Cu, Ni, Pt, W and four nitrides, with no silicide or aluminide among them. They were listed beforehand, but the model was then changed after runs on closely related cycles, and a few weren't calculated. In rev-vdW-DF2 it grew the metal in 13 of 15 that did (7 if every adsorbate crowds every other, and 4 in RPBE), though two of those were only a Cu precursor's own decomposition. The count stayed at 13 until more of nitrogen's steps were added, which made it 14, but that came after these results had been seen, so the gain is no test. It grew the metal in just 2 of 12 more that had been set aside as poorer tests. It grew a conducting nitride in 2 of 10 that did, and only from 450 °C. Of 28 that gave an oxide, another nitride or nothing, it wrongly grew the conductor in 11 (4 with that crowding), and nothing in 14. With O₂ or O₃ as the only co-reactant, all 12 processes of Co, Cu, Ni and W really gave oxides, but it gave the metal in 7. It was off by a mean 122 K (23% of the absolute temperature; +89 K with its sign) in 11 lowest reported temperatures of growth, most of all on the nitrides, against 79 K for guessing their median. In 11 temperatures of decomposition, many only bounds and none on Cu or Ni, it was off by 264 K (51%; +264 K), or 135 K (26%; +84 K) with graphite, against 66 K. Those figures count as 650 °C the 2 that didn't grow below that, and the 7 that didn't decompose (1 with graphite).", "Against the tabulated enthalpies of 26 whole reactions of 12 precursors (halides, carbonyls and RuO₄), for each molecule of precursor, the mean absolute error was 1.57 eV (47% of the mean size) in rev-vdW-DF2, 1.59 (47%) in r²SCAN+rVV10, 1.94 (57%) in optB88-vdW and 1.76 (52%) in RPBE. Every one was too far uphill in every method, so the methods' spread doesn't show this error. VASP repeated three of them in all but RPBE, and was a further 0.05 to 0.36 eV uphill (2% to 13% of the error). In rev-vdW-DF2, 93 differences between them of over 0.3 eV (5.1 on average) were 15% off, and 95% had the right sign. So rev-vdW-DF2 missed our pass mark (0.5 eV and 15%). For 3 that burn two precursors' ligands, the mean absolute error was 5.53 eV (8.9% of the mean size) in rev-vdW-DF2, 4.46 (7.1%) in r²SCAN+rVV10, 5.67 (9.1%) in optB88-vdW and 4.88 (7.8%) in RPBE. So rev-vdW-DF2 missed our pass mark (the same).", "Against 15 barriers of small molecules on Ru, Rh, Ir and NiAl, derived from measurements (three are those of functionals that match molecular beams, one of them RPBE), the mean absolute error was 0.41 eV (46% of the mean size) in rev-vdW-DF2, 0.50 (55%) in r²SCAN+rVV10, 0.35 (39%) in optB88-vdW and 0.16 (18%) in RPBE. On average rev-vdW-DF2 put the 7 from the gas 0.56 eV (77%) too low, the 5 splittings on the surface 0.29 eV (31%) too low and the 3 recombinations 0.28 eV (22%) too high. In rev-vdW-DF2, 29 differences between them of over 0.2 eV (0.87 on average) were 58% off, and 86% had the right sign. So rev-vdW-DF2 missed our pass mark (0.2 eV and 25%, with differences under 50% off and 85% right in sign). RPBE met it. Trends between faces are barely tested. No measured case had a halogen, a precursor or a large ligand, or was on Mo or a silicide.", "Against 9 binding energies of H, O and small molecules on Ru, Rh and Ir, derived from measurements, the mean absolute error was 0.33 eV (29% of the mean size) in rev-vdW-DF2, 0.49 (43%) in r²SCAN+rVV10, 0.33 (29%) in optB88-vdW and 0.29 (25%) in RPBE. In rev-vdW-DF2, all of them were too strong. RPBE's error is mostly that of NH₃ and two alkanes, which it binds too weakly or not at all. In rev-vdW-DF2, 7 differences between them of over 0.2 eV (0.61 on average) were 25% off, and 100% had the right sign. So rev-vdW-DF2 missed our pass mark (0.2 eV and 25%, with differences under 50% off and 85% right in sign). Trends between faces are barely tested. No measured case had a halogen, a precursor or a large ligand, or was on Mo or a compound."], "this_network": {"fragments": 100, "steps": {"with a saddle": 155, "with an estimated top": 1, "dropped, since a fragment of theirs falls apart by itself": 1}, "layers": 18}, "how_steps_are_given": "Each functional's list is the reaction energy and the barrier (electronic, in eV), and log10 of the rate constant per second at 200, 300 and 400 °C. All are for the bare face, and count from reactants that lie apart, so crowding changes them. A rate is the constant times each reactant's coverage, and a landing's is for one site at its dose's pressure. The bonds and the prefactor are rev-vdW-DF2's, and the prefactor goes with the electronic barrier at 300 °C. The lists of fastest steps rank only scissions, chosen transfers and desorption, and not additions or most other reverse steps, which may be faster.", "cycle": {"simulation": "rev-vdW-DF2's at 375 °C", "outcome": "self-limited growth", "its last cycle's balance for each Mo atom, to two figures, without traces but with side reactions, which an endless supply of gas can make huge": "Mo((CH3)3CN)2(N(CH3)2)2(g) + 7.9 H2O(g) → Mo(s) + 1.9 CH3C(CH2)CH3(g) + 0.056 HN(CH3)2(g) + 0.1 CH3NCH2(g) + 3.8 CO2(g) + 0.22 CO(g) + 15 H2(g) + 1.9 N2(g)", "route": "One closed route along that cycle's net flows, for one unit of Mo. Others run beside it, so its net reaction needn't be the balance.", "net": {"reaction": "Mo((CH3)3CN)2(N(CH3)2)2(g) + 8 H2O(g) → Mo(s) + 2 CH3C(CH2)CH3(g) + 4 CO2(g) + 15 H2(g) + 2 N2(g)", "electronic energy, and free energy at 200, 300 and 400 °C with each gas at 1 bar, in eV": {"rev-vdW-DF2": [7.37, -3.85, -5.56, -7.3], "r²SCAN+rVV10": [8.68, -2.54, -4.25, -6.0], "optB88-vdW": [6.99, -4.23, -5.94, -7.68], "RPBE": [5.66, -5.56, -7.27, -9.02]}, "agreement": "The functionals agree on the sign at 300 °C, where they differ by up to 3.02 eV, or 52% of its mean size.", "by_other_methods": {"about": "Enthalpy at 298 K, partly from measurement. The gases and the solid's free atoms are in each method, in Gaussians, with rev-vdW-DF2's vibrations. The atoms condense by their elements' measured enthalpies of sublimation (CRC Handbook, 2000), and a compound forms from its elements in rev-vdW-DF2. It has no spin–orbit coupling, whose lowering of a heavy atom would put deposition further downhill. No rate or simulation uses it. Against the tabulated enthalpies of 12 reductions of gaseous halides and oxides by H₂, the mean absolute error was 0.46 eV (20% of the mean size) in ωB97M-V, 0.55 (23%) in ωB97M(2) and 0.35 (15%) in CCSD(T). So ωB97M-V missed our pass mark (0.5 eV and 15%). On the 26 reactions by which the slabs' methods were checked, the mean absolute error was 0.72 eV (21% of the mean size) in ωB97M-V, 0.85 (25%) in ωB97M(2) and 0.32 (9.4%) in CCSD(T). On the 3 that burn ligands, the mean absolute error was 1.68 eV (2.7% of the mean size) in ωB97M-V, 1.68 (2.7%) in ωB97M(2) and 0.32 (2.1%) in CCSD(T) (on the 1 that gave a value). No scored case had Rh or Ir.", "enthalpy_at_25_°C_eV": {"ωB97M-V": 4.2, "ωB97M(2)": 4.66}}}, "doses": [{"dose": "Mo((CH3)3CN)2(N(CH3)2)2", "sum": "Mo((CH3)3CN)2(N(CH3)2)2(g) → Mo(s) + 2 CH3C(CH2)CH3(g) + 7 H2(g) + 2 N2(g) + 2 C2*", "steps": [{"step": "Mo((CH3)3CN)2(N(CH3)2)2(g) → Mo((CH3)3CN)2(N(CH3)2)2*", "rev-vdW-DF2": [-4.77, 0.0, 3.7, 3.6, 3.6], "r²SCAN+rVV10": [-5.59, 0.0, 3.7, 3.6, 3.6], "optB88-vdW": [-4.68, 0.0, 3.7, 3.6, 3.6], "RPBE": [-0.34, 0.0, -3.6, -4.3, -4.7]}, {"step": "Mo((CH3)3CN)2(N(CH3)2)2* → Mo((CH3)3CN)2(CH3NCH2)(N(CH3)2)* + H*", "rev-vdW-DF2": [-0.84, 0.12, 12.4, 12.5, 12.5], "r²SCAN+rVV10": [-0.9, 0.13, 12.3, 12.4, 12.5], "optB88-vdW": [-0.79, 0.18, 11.8, 12.0, 12.1], "RPBE": [-0.71, 0.14, 12.2, 12.3, 12.4], "bonds_at_the_saddle": "C–H 1.47 Å", "log10_prefactor": 13.5}, {"step": "Mo((CH3)3CN)2(CH3NCH2)(N(CH3)2)* → Mo((CH3)3CN)2(N(CH3)2)* + CH3NCH2*", "rev-vdW-DF2": [-1.24, 0.16, 10.7, 11.0, 11.2], "r²SCAN+rVV10": [-1.22, 0.13, 11.0, 11.2, 11.4], "optB88-vdW": [-1.33, 0.16, 10.7, 11.0, 11.2], "RPBE": [-2.09, 0.05, 11.9, 12.0, 12.1], "bonds_at_the_saddle": "Mo–N 2.81 Å", "log10_prefactor": 12.4}, {"step": "Mo((CH3)3CN)2(N(CH3)2)* → Mo((CH3)3CN)2* + N(CH3)2*", "rev-vdW-DF2": [-0.87, 0.11, 12.4, 12.6, 12.7], "r²SCAN+rVV10": [-1.09, 0.09, 12.6, 12.7, 12.8], "optB88-vdW": [-0.73, 0.13, 12.2, 12.4, 12.6], "RPBE": [-0.65, 0.05, 13.0, 13.1, 13.1], "bonds_at_the_saddle": "Mo–N 2.70 Å", "log10_prefactor": 13.5}, {"step": "Mo((CH3)3CN)2* → Mo(CH3C(CH2)(CH3)N)((CH3)3CN)* + H*", "rev-vdW-DF2": [-0.08, 0.75, 6.7, 7.8, 8.6], "r²SCAN+rVV10": [-0.1, 0.83, 5.9, 7.1, 8.0], "optB88-vdW": [-0.09, 0.82, 6.0, 7.2, 8.1], "RPBE": [-0.04, 0.85, 5.7, 7.0, 7.9], "bonds_at_the_saddle": "C–H 1.61 Å", "log10_prefactor": 14.4}, {"step": "Mo(CH3C(CH2)(CH3)N)((CH3)3CN)* → Mo((CH3)3CN)* + CH3C(CH2)(CH3)N*", "rev-vdW-DF2": [0.6, 1.22, 0.4, 2.6, 4.2], "r²SCAN+rVV10": [0.59, 1.28, -0.2, 2.1, 3.7], "optB88-vdW": [0.71, 1.26, 0.0, 2.3, 3.9], "RPBE": [0.78, 1.29, -0.3, 2.0, 3.6], "bonds_at_the_saddle": "Mo–N 3.15 Å", "log10_prefactor": 13.4}, {"step": "Mo((CH3)3CN)* → Mo(CH3C(CH2)(CH3)N)* + H*", "rev-vdW-DF2": [-0.09, 0.8, 5.7, 6.9, 7.8], "r²SCAN+rVV10": [-0.18, 0.87, 5.0, 6.3, 7.3], "optB88-vdW": [-0.02, 0.88, 4.9, 6.2, 7.2], "RPBE": [0.05, 0.91, 4.5, 6.0, 7.0], "bonds_at_the_saddle": "C–H 1.63 Å", "log10_prefactor": 14.0}, {"step": "Mo(CH3C(CH2)(CH3)N)* → Mo* + CH3C(CH2)(CH3)N*", "rev-vdW-DF2": [0.17, 0.8, 4.7, 6.2, 7.2], "r²SCAN+rVV10": [0.24, 0.92, 3.5, 5.2, 6.4], "optB88-vdW": [0.18, 0.75, 5.3, 6.7, 7.6], "RPBE": [0.41, 0.86, 4.2, 5.7, 6.8], "bonds_at_the_saddle": "Mo–N 2.99 Å", "log10_prefactor": 13.3}, {"step": "CH3C(CH2)(CH3)N* → CH3C(CH2)CH3* + N*", "times": "2", "rev-vdW-DF2": [-0.6, 0.42, 9.0, 9.8, 10.3], "r²SCAN+rVV10": [-0.61, 0.48, 8.4, 9.3, 9.9], "optB88-vdW": [-0.6, 0.4, 9.2, 10.0, 10.5], "RPBE": [-0.64, 0.36, 9.7, 10.4, 10.8], "bonds_at_the_saddle": "C–N 2.02 Å", "log10_prefactor": 13.5}, {"step": "CH3C(CH2)CH3* → CH3C(CH2)CH3(g)", "times": "2", "rev-vdW-DF2": [1.38, 1.38, 2.6, 5.2, 7.0], "r²SCAN+rVV10": [1.63, 1.63, -0.1, 3.0, 5.1], "optB88-vdW": [1.32, 1.32, 3.3, 5.7, 7.4], "RPBE": [0.14, 0.14, 13.0, 13.1, 13.1], "log10_prefactor": 17.3}, {"step": "N(CH3)2* → CH3NCH2* + H*", "rev-vdW-DF2": [-0.3, 0.61, 7.2, 8.2, 8.8], "r²SCAN+rVV10": [-0.33, 0.66, 6.7, 7.7, 8.5], "optB88-vdW": [-0.26, 0.68, 6.5, 7.6, 8.4], "RPBE": [-0.24, 0.64, 6.9, 7.9, 8.6], "bonds_at_the_saddle": "C–H 1.55 Å", "log10_prefactor": 13.6}, {"step": "CH3NCH2* → CH3NCH* + H*", "times": "2", "rev-vdW-DF2": [-0.12, 0.51, 9.1, 9.9, 10.4], "r²SCAN+rVV10": [-0.21, 0.52, 9.0, 9.8, 10.3], "optB88-vdW": [-0.04, 0.55, 8.7, 9.5, 10.1], "RPBE": [0.03, 0.49, 9.3, 10.1, 10.5], "bonds_at_the_saddle": "C–H 1.62 Å", "log10_prefactor": 14.3}, {"step": "CH3NCH* → CH3NC* + H*", "times": "2", "rev-vdW-DF2": [-0.39, 0.32, 10.4, 10.8, 11.1], "r²SCAN+rVV10": [-0.42, 0.34, 10.2, 10.7, 11.0], "optB88-vdW": [-0.38, 0.37, 9.9, 10.4, 10.8], "RPBE": [-0.42, 0.34, 10.2, 10.7, 11.0], "bonds_at_the_saddle": "C–H 1.44 Å", "log10_prefactor": 13.7}, {"step": "CH3NC* → CH2NC* + H*", "times": "2", "rev-vdW-DF2": [-0.07, 0.69, 6.4, 7.5, 8.2], "r²SCAN+rVV10": [-0.15, 0.68, 6.6, 7.6, 8.3], "optB88-vdW": [-0.03, 0.78, 5.5, 6.7, 7.6], "RPBE": [0.06, 0.85, 4.8, 6.1, 7.1], "bonds_at_the_saddle": "C–H 1.49 Å", "log10_prefactor": 13.6}, {"step": "CH2NC* → CHNC* + H*", "times": "2", "rev-vdW-DF2": [-0.32, 0.39, 10.1, 10.6, 10.9], "r²SCAN+rVV10": [-0.38, 0.38, 10.1, 10.6, 11.0], "optB88-vdW": [-0.3, 0.44, 9.6, 10.1, 10.6], "RPBE": [-0.4, 0.35, 10.5, 10.9, 11.2], "bonds_at_the_saddle": "C–H 1.51 Å", "log10_prefactor": 14.0}, {"step": "CHNC* → CN* + CH*", "times": "2", "rev-vdW-DF2": [-0.98, 0.66, 6.6, 7.7, 8.6], "r²SCAN+rVV10": [-1.08, 0.63, 6.9, 8.0, 8.8], "optB88-vdW": [-0.92, 0.7, 6.1, 7.3, 8.2], "RPBE": [-0.73, 0.83, 4.8, 6.2, 7.3], "bonds_at_the_saddle": "N–C 1.79 Å", "log10_prefactor": 13.5}, {"step": "CN* → C* + N*", "times": "2", "rev-vdW-DF2": [-0.18, 0.78, 5.0, 6.4, 7.4], "r²SCAN+rVV10": [-0.16, 0.86, 4.1, 5.7, 6.8], "optB88-vdW": [-0.2, 0.79, 5.0, 6.4, 7.4], "RPBE": [-0.17, 0.79, 4.9, 6.3, 7.3], "bonds_at_the_saddle": "C–N 1.98 Å", "log10_prefactor": 13.3}, {"step": "CH* → C* + H*", "times": "2", "rev-vdW-DF2": [0.03, 0.78, 6.3, 7.5, 8.4], "r²SCAN+rVV10": [-0.04, 0.78, 6.2, 7.5, 8.4], "optB88-vdW": [0.02, 0.84, 5.6, 7.0, 7.9], "RPBE": [0.0, 0.78, 6.3, 7.5, 8.4], "bonds_at_the_saddle": "C–H 1.49 Å", "log10_prefactor": 14.4}, {"step": "2 H* → H2*", "times": "7", "rev-vdW-DF2": [0.9, 1.0, 2.9, 4.7, 6.0], "r²SCAN+rVV10": [1.05, 1.12, 1.6, 3.7, 5.1], "optB88-vdW": [0.91, 1.03, 2.6, 4.5, 5.8], "RPBE": [0.9, 1.0, 2.9, 4.7, 6.0], "bonds_at_the_saddle": "H–H 1.21 Å", "log10_prefactor": 13.5}, {"step": "H2* → H2(g)", "times": "7", "rev-vdW-DF2": [0.22, 0.22, 12.4, 12.7, 12.9], "r²SCAN+rVV10": [0.3, 0.3, 11.6, 12.0, 12.3], "optB88-vdW": [0.19, 0.19, 12.8, 13.0, 13.1], "RPBE": [0.03, 0.03, 13.0, 13.1, 13.1], "log10_prefactor": 14.7}, {"step": "2 N* → N2*", "times": "2", "rev-vdW-DF2": [1.75, 1.91, -6.9, -3.4, -0.9], "r²SCAN+rVV10": [1.78, 1.98, -7.8, -4.1, -1.5], "optB88-vdW": [1.78, 1.94, -7.2, -3.7, -1.1], "RPBE": [1.71, 1.89, -6.8, -3.3, -0.8], "bonds_at_the_saddle": "N–N 1.68 Å", "log10_prefactor": 13.3}, {"step": "N2* → N2(g)", "times": "2", "rev-vdW-DF2": [1.41, 1.41, 1.6, 4.1, 5.9], "r²SCAN+rVV10": [1.54, 1.54, 0.1, 2.9, 4.9], "optB88-vdW": [1.26, 1.26, 3.2, 5.4, 7.0], "RPBE": [0.43, 0.43, 12.0, 12.7, 13.1], "log10_prefactor": 16.5}, {"step": "Mo* → Mo(s)", "reaction_energy_eV": {"rev-vdW-DF2": -0.21, "r²SCAN+rVV10": -0.24, "optB88-vdW": -0.19, "RPBE": -0.17}}, {"step": "CCO* → C2* + O*", "times": "2", "rev-vdW-DF2": [-1.1, 0.66, 6.5, 7.6, 8.5], "r²SCAN+rVV10": [-1.18, 0.64, 6.6, 7.8, 8.6], "optB88-vdW": [-1.12, 0.63, 6.7, 7.9, 8.7], "RPBE": [-0.87, 0.75, 5.5, 6.8, 7.8], "bonds_at_the_saddle": "C–O 1.70 Å", "log10_prefactor": 13.4}, {"step": "C* + O* → CO*", "times": "2", "rev-vdW-DF2": [0.9, 1.55, -2.9, -0.1, 1.9], "r²SCAN+rVV10": [0.99, 1.65, -4.0, -1.0, 1.2], "optB88-vdW": [0.9, 1.55, -3.0, -0.1, 1.9], "RPBE": [0.62, 1.44, -1.8, 0.8, 2.7], "bonds_at_the_saddle": "C–O 1.76 Å", "log10_prefactor": 13.5}, {"step": "CO* + C* → CCO*", "times": "2", "rev-vdW-DF2": [-0.58, 0.14, 10.9, 11.2, 11.4], "r²SCAN+rVV10": [-0.63, 0.12, 11.2, 11.4, 11.6], "optB88-vdW": [-0.54, 0.15, 10.9, 11.2, 11.4], "RPBE": [-0.52, 0.14, 11.0, 11.3, 11.5], "bonds_at_the_saddle": "C–C 2.15 Å", "log10_prefactor": 12.5}]}, {"dose": "H2O", "sum": "8 H2O(g) + 2 C2* → 4 CO2(g) + 8 H2(g)", "steps": [{"step": "H2O(g) → H2O*", "times": "8", "rev-vdW-DF2": [-0.77, 0.0, 5.3, 5.2, 5.2], "r²SCAN+rVV10": [-0.89, 0.0, 5.3, 5.2, 5.2], "optB88-vdW": [-0.77, 0.0, 5.3, 5.2, 5.2], "RPBE": [-0.41, 0.0, 5.3, 5.2, 5.2]}, {"step": "CCO* → CO* + C*", "times": "2", "rev-vdW-DF2": [0.58, 0.72, 5.8, 7.1, 8.0], "r²SCAN+rVV10": [0.63, 0.75, 5.5, 6.9, 7.8], "optB88-vdW": [0.54, 0.69, 6.2, 7.4, 8.3], "RPBE": [0.52, 0.65, 6.6, 7.7, 8.6], "bonds_at_the_saddle": "C–C 2.15 Å", "log10_prefactor": 13.5}, {"step": "CO2* → CO2(g)", "times": "4", "rev-vdW-DF2": [2.0, 2.0, -4.9, -1.3, 1.3], "r²SCAN+rVV10": [2.23, 2.23, -7.4, -3.3, -0.4], "optB88-vdW": [2.03, 2.03, -5.2, -1.5, 1.1], "RPBE": [1.29, 1.29, 2.6, 5.0, 6.6], "log10_prefactor": 16.4}, {"step": "C2* + O* → CCO*", "times": "2", "rev-vdW-DF2": [1.1, 1.76, -5.7, -2.5, -0.2], "r²SCAN+rVV10": [1.18, 1.82, -6.4, -3.0, -0.7], "optB88-vdW": [1.12, 1.76, -5.7, -2.5, -0.2], "RPBE": [0.87, 1.62, -4.3, -1.2, 0.9], "bonds_at_the_saddle": "C–O 1.70 Å", "log10_prefactor": 13.0}, {"step": "H2* → H2(g)", "times": "8", "values": "as above"}, {"step": "H2O* + O* → 2 OH*", "times": "8", "rev-vdW-DF2": [-0.44, 0.0, 13.0, 13.1, 13.1], "r²SCAN+rVV10": [-0.56, 0.0, 13.0, 13.1, 13.1], "optB88-vdW": [-0.51, 0.0, 13.0, 13.1, 13.1], "RPBE": [-0.54, 0.0, 13.0, 13.1, 13.1], "bonds_at_the_saddle": "O–H 1.13 Å, H–O 1.32 Å", "log10_prefactor": 13.1}, {"step": "NH* → H* + N*", "times": "16", "rev-vdW-DF2": [-0.36, 0.77, 6.6, 7.8, 8.6], "r²SCAN+rVV10": [-0.41, 0.8, 6.4, 7.6, 8.5], "optB88-vdW": [-0.37, 0.84, 6.0, 7.3, 8.2], "RPBE": [-0.4, 0.75, 6.9, 8.0, 8.8], "bonds_at_the_saddle": "N–H 1.36 Å", "log10_prefactor": 14.6}, {"step": "OH* + N* → NH* + O*", "times": "16", "rev-vdW-DF2": [-0.25, 0.33, 10.2, 10.6, 10.9], "r²SCAN+rVV10": [-0.23, 0.39, 9.6, 10.1, 10.5], "optB88-vdW": [-0.23, 0.37, 9.8, 10.2, 10.6], "RPBE": [0.0, 0.45, 8.9, 9.6, 10.0], "bonds_at_the_saddle": "N–H 1.28 Å, H–O 1.29 Å", "log10_prefactor": 13.5}, {"step": "C* + O* → CO*", "times": "2", "values": "as above"}, {"step": "CO* + O* → CO2*", "times": "4", "rev-vdW-DF2": [0.59, 1.16, 0.4, 2.6, 4.1], "r²SCAN+rVV10": [0.58, 1.12, 0.9, 2.9, 4.4], "optB88-vdW": [0.52, 1.18, 0.2, 2.4, 4.0], "RPBE": [0.25, 1.17, 0.3, 2.5, 4.0], "bonds_at_the_saddle": "O–C 1.57 Å", "log10_prefactor": 12.8}, {"step": "2 H* → H2*", "times": "8", "values": "as above"}]}]}, "competing_reactions": {"fastest_steps_of_each_reactant_and_ligand": {"Mo((CH3)3CN)2(N(CH3)2)2*": [{"step": "Mo((CH3)3CN)2(N(CH3)2)2* + H* → Mo((CH3)3CN)2(N(CH3)2)* + HN(CH3)2*", "note": "Its top isn't a converged saddle, but is held where a learned potential's was.", "rev-vdW-DF2": [-1.17, 0.0, 13.0, 13.1, 13.1], "r²SCAN+rVV10": [-1.02, 0.0, 13.0, 13.1, 13.1], "optB88-vdW": [-1.26, 0.08, 12.5, 12.6, 12.6], "RPBE": [-2.31, 0.0, 13.0, 13.1, 13.1], "log10_prefactor": 13.1}, {"step": "Mo((CH3)3CN)2(N(CH3)2)2* → Mo((CH3)3CN)2(CH3NCH2)(N(CH3)2)* + H*", "values": "as above"}, {"step": "Mo((CH3)3CN)2(N(CH3)2)2* → Mo((CH3)3CN)(N(CH3)2)2* + (CH3)3CN*", "rev-vdW-DF2": [-1.7, 0.15, 10.8, 11.2, 11.5], "r²SCAN+rVV10": [-1.6, 0.2, 10.3, 10.8, 11.1], "optB88-vdW": [-1.74, 0.09, 11.5, 11.8, 11.9], "RPBE": [-2.6, 0.02, 12.3, 12.4, 12.5], "bonds_at_the_saddle": "Mo–N 2.60 Å", "log10_prefactor": 12.5}, {"step": "Mo((CH3)3CN)2(N(CH3)2)2* → Mo((CH3)3CN)2(N(CH3)2)2(g)", "rev-vdW-DF2": [4.77, 4.77, -26.9, -17.9, -11.7], "r²SCAN+rVV10": [5.59, 5.59, -35.5, -25.1, -17.8], "optB88-vdW": [4.68, 4.68, -25.9, -17.2, -11.1], "RPBE": [0.34, 0.34, 13.0, 13.1, 13.1], "log10_prefactor": 24.0}], "H2O*": [{"step": "H2O* + O* → 2 OH*", "values": "as above"}, {"step": "H2O* → OH* + H*", "rev-vdW-DF2": [-1.06, 0.47, 9.2, 9.8, 10.2], "r²SCAN+rVV10": [-1.2, 0.54, 8.5, 9.2, 9.7], "optB88-vdW": [-1.12, 0.47, 9.2, 9.8, 10.2], "RPBE": [-0.94, 0.56, 8.2, 8.9, 9.5], "bonds_at_the_saddle": "O–H 1.32 Å", "log10_prefactor": 13.9}, {"step": "N(CH3)2* + H2O* → HN(CH3)2* + OH*", "rev-vdW-DF2": [-0.45, 0.3, 9.4, 9.8, 10.1], "r²SCAN+rVV10": [-0.44, 0.3, 9.4, 9.8, 10.1], "optB88-vdW": [-0.52, 0.28, 9.6, 9.9, 10.2], "RPBE": [-0.68, 0.34, 8.9, 9.4, 9.8], "bonds_at_the_saddle": "O–H 1.14 Å, N–H 1.41 Å", "log10_prefactor": 12.4}, {"step": "H2O* → H2O(g)", "rev-vdW-DF2": [0.77, 0.77, 7.4, 8.6, 9.5], "r²SCAN+rVV10": [0.89, 0.89, 6.1, 7.6, 8.6], "optB88-vdW": [0.77, 0.77, 7.4, 8.7, 9.5], "RPBE": [0.41, 0.41, 11.2, 11.8, 12.2], "log10_prefactor": 15.4}], "(CH3)3CN*": [{"step": "(CH3)3CN* → CH3C(CH2)(CH3)N* + H*", "rev-vdW-DF2": [-0.18, 0.64, 7.3, 8.2, 8.8], "r²SCAN+rVV10": [-0.28, 0.65, 7.2, 8.1, 8.7], "optB88-vdW": [-0.11, 0.73, 6.3, 7.4, 8.1], "RPBE": [-0.01, 0.81, 5.5, 6.7, 7.6], "bonds_at_the_saddle": "C–H 1.54 Å", "log10_prefactor": 13.8}], "N(CH3)2*": [{"step": "N(CH3)2* + H2O* → HN(CH3)2* + OH*", "values": "as above"}, {"step": "N(CH3)2* → CH3NCH2* + H*", "values": "as above"}]}, "the_precursor_alone": {"about": "One dose and purge of the precursor on the clean face at 400 °C, in rev-vdW-DF2's simulation.", "gases_given_off_less_taken_up_per_nm2": {"H2(g)": 19, "N2(g)": 5.0, "CH3C(CH2)CH3(g)": 4.9, "Mo((CH3)3CN)2(N(CH3)2)2(g)": -2.6, "CH3NCH2(g)": 0.34, "HN(CH3)2(g)": 0.081}, "left_on_each_nm2": {"C2*": 5.6, "Mo*": 0.97, "N*": 0.21, "C*": 0.059}, "one_of_its_routes": "Mo((CH3)3CN)2(N(CH3)2)2(g) → Mo(s) + 2 CH3C(CH2)CH3(g) + 7 H2(g) + 2 N2(g) + 2 C2*", "steps": [{"step": "Mo((CH3)3CN)2(N(CH3)2)2(g) → Mo((CH3)3CN)2(N(CH3)2)2*", "values": "as above"}, {"step": "Mo((CH3)3CN)2(N(CH3)2)2* → Mo((CH3)3CN)2(CH3NCH2)(N(CH3)2)* + H*", "values": "as above"}, {"step": "Mo((CH3)3CN)2(CH3NCH2)(N(CH3)2)* → Mo((CH3)3CN)2(N(CH3)2)* + CH3NCH2*", "values": "as above"}, {"step": "Mo((CH3)3CN)2(N(CH3)2)* → Mo((CH3)3CN)2* + N(CH3)2*", "values": "as above"}, {"step": "Mo((CH3)3CN)2* → Mo(CH3C(CH2)(CH3)N)((CH3)3CN)* + H*", "values": "as above"}, {"step": "Mo(CH3C(CH2)(CH3)N)((CH3)3CN)* → Mo((CH3)3CN)* + CH3C(CH2)(CH3)N*", "values": "as above"}, {"step": "Mo((CH3)3CN)* → Mo(CH3C(CH2)(CH3)N)* + H*", "values": "as above"}, {"step": "Mo(CH3C(CH2)(CH3)N)* → Mo* + CH3C(CH2)(CH3)N*", "values": "as above"}, {"step": "CH3C(CH2)(CH3)N* → CH3C(CH2)CH3* + N*", "times": "2", "values": "as above"}, {"step": "CH3C(CH2)CH3* → CH3C(CH2)CH3(g)", "times": "2", "values": "as above"}, {"step": "N(CH3)2* → CH3NCH2* + H*", "values": "as above"}, {"step": "CH3NCH2* → CH3NCH* + H*", "times": "2", "values": "as above"}, {"step": "CH3NCH* → CH3NC* + H*", "times": "2", "values": "as above"}, {"step": "CH3NC* → CH2NC* + H*", "times": "2", "values": "as above"}, {"step": "CH2NC* → CHNC* + H*", "times": "2", "values": "as above"}, {"step": "CHNC* → CN* + CH*", "times": "2", "values": "as above"}, {"step": "CN* → C* + N*", "times": "2", "values": "as above"}, {"step": "CH* → C* + H*", "times": "2", "values": "as above"}, {"step": "2 C* → C2*", "times": "2", "rev-vdW-DF2": [-0.78, 1.27, -0.8, 1.6, 3.3], "r²SCAN+rVV10": [-0.82, 1.28, -0.8, 1.6, 3.2], "optB88-vdW": [-0.76, 1.18, 0.2, 2.4, 4.0], "RPBE": [-0.76, 1.16, 0.5, 2.6, 4.2], "bonds_at_the_saddle": "C–C 3.21 Å", "log10_prefactor": 12.8}, {"step": "2 H* → H2*", "times": "7", "values": "as above"}, {"step": "H2* → H2(g)", "times": "7", "values": "as above"}, {"step": "2 N* → N2*", "times": "2", "values": "as above"}, {"step": "N2* → N2(g)", "times": "2", "values": "as above"}, {"step": "Mo* → Mo(s)", "values": "as above"}]}, "by_thermodynamics": {"about": "Each reactant's most favourable overall reaction by itself or with the film, whatever its rate, among the calculated solids and this network's gases, by rev-vdW-DF2's free energy at 300 °C.", "Mo((CH3)3CN)2(N(CH3)2)2": {"reaction": "31 Mo(s) + Mo((CH3)3CN)2(N(CH3)2)2(g) → 12 Mo2C(s) + 4 Mo2N(s) + 15 H2(g)", "electronic energy, and free energy at 200, 300 and 400 °C with each gas at 1 bar, in eV": {"rev-vdW-DF2": [-6.05, -17.39, -19.0, -20.66], "r²SCAN+rVV10": [-3.87, -15.22, -16.82, -18.49], "optB88-vdW": [-5.37, -16.71, -18.32, -19.98], "RPBE": [-0.88, -12.23, -13.83, -15.5]}, "agreement": "The functionals agree on the sign at 300 °C, where they differ by up to 5.17 eV, or 30% of its mean size."}, "H2O": {"reaction": "1/2 Mo(s) + H2O(g) → 1/2 MoO2(s) + H2(g)", "electronic energy, and free energy at 200, 300 and 400 °C with each gas at 1 bar, in eV": {"rev-vdW-DF2": [-0.71, -0.67, -0.63, -0.59], "r²SCAN+rVV10": [-0.76, -0.72, -0.67, -0.63], "optB88-vdW": [-0.9, -0.86, -0.81, -0.77], "RPBE": [-0.23, -0.19, -0.15, -0.11]}, "agreement": "The functionals agree on the sign at 300 °C, where they differ by up to 0.66 eV, or 117% of its mean size."}}, "decomposition_in_the_gas": {"method": "Single points in Gaussian bases in our DFT code, on PBE0-D3(BJ) structures, for the single steps that a search with the learned potential OrbMol-v2 found likeliest. Saddles have transition-state theory's rates, and bonds that break without one a ceiling, from rejoining at every collision. The rates are for 10 Pa of the vapour in 100 Pa of N2, and are forward ones alone, so less is lost where the products rejoin. Surfaces, chains and routes of several steps aren't counted, and can be far faster. Against 5 measured rates of silanes' and aluminium alkyls' eliminations at high pressure, the rates were off by a mean factor of 18.1 in ωB97M-V, 19.8 in PBE0-D3(BJ) and 86.0 in r²SCAN-D4. As free-energy barriers, in ωB97M-V, 8 differences between them of over 0.2 eV (0.68 on average) were 29% off, and 100% had the right sign. So ωB97M-V missed our pass mark (tenfold, with differences under 50% off and 85% right in sign). No transition metal's rate was checked, nor the slowing at low pressure. These rates aren't in the simulation.", "Mo((CH3)3CN)2(N(CH3)2)2": {"fastest_at_400_°C": "Mo((CH3)3CN)2(N(CH3)2)2 → Mo(CH3C(CH3)N)((CH3)3CN)(N(CH3)2)2 + CH3", "log10 of a ceiling on the calculated channels' forward rate per second at 200, 300 and 400 °C": {"ωB97M-V": [-6.4, -2.9, 0.1], "PBE0-D3(BJ)": [-5.2, -2.0, 0.5], "r²SCAN-D4": [-5.2, -1.6, 1.5], "ωB97M(2)": [-6.3, -3.0, -0.6]}}, "H2O": {"fastest_at_400_°C": "H2O → OH + H", "log10 of a ceiling on the calculated channels' forward rate per second at 200, 300 and 400 °C": {"ωB97M-V": [-45.4, -36.0, -29.4], "PBE0-D3(BJ)": [-44.1, -35.0, -28.5], "r²SCAN-D4": [-44.1, -34.9, -28.5], "ωB97M(2)": [-45.7, -36.3, -29.6], "CCSD(T)": [-45.7, -36.3, -29.6]}}}}, "simulated_growth": {"about": "Simulated every 25 °C. Growth is the metal's atoms a nm² in the last cycle, and counts from 0.15. It's unlimited, as in chemical vapour deposition, if it's over 30 or if a dose of the precursor by itself still deposits over a quarter as much after 200 to 1,900 s of it, on the shared steps, which lack any traps or routes that this cycle's add. That deposit may then still be changing, by tenfold or more. What one reactant deposits otherwise is named at about that share, and etching is a net loss of the metal. Such rates assume an endless supply of gas. Self-limited growth needn't be saturated, since the cycle may clear the residues that stop a reactant by itself. A window is where growth is self-limited, the metal's share of the deposit is within 9 at.% of the film's, the precursor doesn't go on depositing with its residues, and no foreign solid is named. One is named only if it's favoured at the end of every dose (in unlimited growth, of the precursor's), among the elements and the incomplete set of compounds, nearly all binary, that were calculated. The face also has to hold over one atom a nm² of each of its foreign elements, even if only in whole ligands, so a solid may be favoured within a window too. Of several, the one that gains most for each of its atoms is named, though another may be more stable. All four functionals put every checked deposition from a halide, a carbonyl or RuO4 too far uphill, by about half of its enthalpy's mean size, so a lack of growth, or etching, may be false even where they agree.", "doubt": "The precursor's carbon has no sink in the model's main runs, so any that stays shuts the face, and limits the growth by assumption. A lack of deposition by the precursor alone, or a window's upper end, is therefore no sign that it's stable. In the other limit, if its carbon can also become graphite with no barrier, which may be too easy, the precursor alone first goes on depositing at 225 °C in rev-vdW-DF2. Only bare C atoms and chains become graphite, so any other fragments can jam the face, and delay that by over 100 K. Near or below the simulated amounts of N* and O*, DFT's layers rebuild the face or react, so their saturation is unsure, and a real face may go on reacting. Whether rev-vdW-DF2 has a window rests on which adsorbates are assumed to crowd each other.", "rev-vdW-DF2": {"outcomes": {"50 to 100 °C": "no growth of Mo, with solid C favoured", "125 to 200 °C": "no growth of Mo, with solid MoO2 favoured", "225 to 325 °C": "self-limited growth, with solid MoO2 favoured", "350 to 650 °C": "self-limited growth"}, "°C": [100, 150, 200, 250, 300, 350, 400], "Mo in a cycle": [0, 0, 0.091, 0.68, 2.5, 4.1, 4.5], "Mo from the precursor alone, with no sink for its carbon": [0, 0.0072, 0, 0.026, 0, 0, 0], "Mo from the precursor alone, if its residues can form solids, and its carbon graphite, with no barrier": [0.0074, 0.011, 0.027, 0.59, 4.0, 18, 35], "C left in broken ligands by its first dose": [7.8, 7.4, 5.5, 5.7, 6.4, 9.6, 11], "at_200_°C_where_the_cycles_give_no_growth": {"left_on_each_nm2": {"O*": 23, "N*": 11, "Mo*": 0.22}, "most_limiting_step": "2 N* → N2*, in the dose and purge of H2O. Its barrier on the bare face is 1.91 eV. Made ten times faster both ways, it raises the growth a few cycles later from 0.091 to 0.24, the most of 31 tried that pile up no residue. Over the last 20 of 200 more cycles the mean growth is 0.24 with that haste, and 0.091 without."}}, "r²SCAN+rVV10": {"outcomes": {"50 to 100 °C": "no growth of Mo, with solid C favoured", "125 to 225 °C": "no growth of Mo, with solid MoO2 favoured", "250 to 375 °C": "self-limited growth, with solid MoO2 favoured", "400 to 650 °C": "self-limited growth"}, "°C": [100, 150, 200, 250, 300, 350, 400], "Mo in a cycle": [0, 0.0081, 0.027, 0.35, 1.7, 3.9, 4.5], "Mo from the precursor alone, with no sink for its carbon": [0, 0.024, 0, 0.0097, 0.0096, 0, 0], "Mo from the precursor alone, if its residues can form solids, and its carbon graphite, with no barrier": [0, 0.021, 0.0061, 0.26, 2.3, 14, 58], "C left in broken ligands by its first dose": [7.9, 7.5, 4.6, 6.4, 6.5, 8.3, 11], "at_225_°C_where_the_cycles_give_no_growth": {"left_on_each_nm2": {"O*": 23, "N*": 11, "Mo*": 0.13, "H*": 0.062}, "most_limiting_step": "2 N* → N2*, in the dose and purge of H2O. Its barrier on the bare face is 1.98 eV. Made ten times faster both ways, it raises the growth a few cycles later from 0.12 to 0.3, the most of 26 tried that pile up no residue. Over the last 20 of 200 more cycles the mean growth is 0.3 with that haste, and 0.12 without."}}, "optB88-vdW": {"outcomes": {"50 to 100 °C": "no growth of Mo, with solid C favoured", "125 to 225 °C": "no growth of Mo, with solid MoO2 favoured", "250 to 350 °C": "self-limited growth, with solid MoO2 favoured", "375 to 650 °C": "self-limited growth"}, "°C": [100, 150, 200, 250, 300, 350, 400], "Mo in a cycle": [0, 0, 0.037, 0.44, 1.4, 3.7, 4.6], "Mo from the precursor alone, with no sink for its carbon": [0, 0.025, 0, 0.029, 0.012, 0, 0], "Mo from the precursor alone, if its residues can form solids, and its carbon graphite, with no barrier": [0, 0.023, 0.012, 0.24, 1.6, 9.3, 45], "C left in broken ligands by its first dose": [7.7, 7.3, 4.6, 5.6, 6.2, 8.5, 11], "at_225_°C_where_the_cycles_give_no_growth": {"left_on_each_nm2": {"O*": 23, "N*": 10, "Mo*": 0.38}, "most_limiting_step": "2 N* → N2*, in the dose and purge of H2O. Its barrier on the bare face is 1.94 eV. Made ten times faster both ways, it raises the growth a few cycles later from 0.15 to 0.47, the most of 35 tried that pile up no residue. Over the last 20 of 200 more cycles the mean growth is 0.47 with that haste, and 0.15 without."}}, "RPBE": {"outcomes": {"50 to 650 °C": "no growth of Mo, with solid Mo4O11 favoured"}, "°C": [100, 150, 200, 250, 300, 350, 400], "Mo in a cycle": [0, 0, 0, 0, 0, 0, 0], "Mo from the precursor alone, with no sink for its carbon": [0, 0, 0, 0, 0, 0, 0], "Mo from the precursor alone, if its residues can form solids, and its carbon graphite, with no barrier": [0, 0, 0, 0, 0, 0, 0], "C left in broken ligands by its first dose": [0.16, 0.043, 0.011, 0, 0, 0, 0], "at_400_°C_where_the_cycles_give_no_growth": {"left_on_each_nm2": {"O*": 23, "Mo*": 1.9}, "most_limiting_step": "Mo((CH3)3CN)2(N(CH3)2)2* → Mo((CH3)3CN)2(N(CH3)2)* + N(CH3)2*, in the dose and purge of Mo((CH3)3CN)2(N(CH3)2)2. Its barrier on the bare face is 0.02 eV. Made ten times faster both ways, it raises the growth a few cycles later from 0.00021 to 0.0004, the most of 46 tried that pile up no residue. Over the last 20 of 200 more cycles the mean growth is 0.00039 with that haste, and 0.00021 without."}}, "rev-vdW-DF2, if every adsorbate crowds every other": {"50 to 175 °C": "no growth of Mo, with solid C favoured", "200 °C": "no growth of Mo, with solid MoO2 favoured", "225 to 250 °C": "no growth of Mo, with solid MoO2 favoured; the precursor by itself deposits more if its residues can form MoN", "275 °C": "no growth of Mo, with solid MoO2 favoured; the precursor by itself deposits more if its residues can form Mo2C", "300 to 400 °C": "no growth of Mo, with solid MoO2 favoured", "425 to 650 °C": "no growth of Mo, with solid MoO2 favoured; the precursor by itself deposits more if its residues can form MoC"}}, "one_simulated_cycle": {"about": "Cycle 4 of rev-vdW-DF2's simulation at 375 °C, on each nm². Only the largest amounts are given.", "doses": [{"dose": "Mo((CH3)3CN)2(N(CH3)2)2", "gases_given_off_less_taken_up": {"H2(g)": 30, "N2(g)": 8.4, "CH3C(CH2)CH3(g)": 8.4, "CO2(g)": 6.1, "Mo((CH3)3CN)2(N(CH3)2)2(g)": -4.4, "CO(g)": 0.96, "CH3NCH2(g)": 0.45}, "left_after_its_purge": {"O*": 10, "C2*": 5.3, "Mo*": 0.84, "N*": 0.63}}, {"dose": "H2O", "gases_given_off_less_taken_up": {"H2O(g)": -35, "H2(g)": 35, "CO2(g)": 11, "CO(g)": 0.0075}, "left_after_its_purge": {"O*": 23, "Mo*": 0.84, "N*": 0.63}}]}, "simulated_window_up_to_400_°C": {"rev-vdW-DF2": "350 to 400 °C", "r²SCAN+rVV10": "400 °C", "optB88-vdW": "375 to 400 °C", "RPBE": "none", "agreement": "The functionals disagree on whether there is one.", "rev-vdW-DF2, if every adsorbate crowds every other": "none", "what the precursor's own deposition leaves of each window if its carbon can also become graphite with no barrier": {"rev-vdW-DF2": "none", "r²SCAN+rVV10": "none", "optB88-vdW": "none"}, "caveat": "Within rev-vdW-DF2's window, a long dose of the precursor by itself favours solid MoC. It might go on decomposing on that solid, which the model can't show, so a real window may end far lower.", "solids_within_a_cycle": "At 375 °C rev-vdW-DF2 favours solid MoC after Mo((CH3)3CN)2(N(CH3)2)2, by 0.28 eV an atom; and MoO2 after H2O, by 0.63 eV an atom. The model keeps such atoms on top, for another dose to remove, so a real film may be less pure, or that solid.", "self-limited growth, without the window's other conditions": {"rev-vdW-DF2": "225 to 400 °C", "r²SCAN+rVV10": "250 to 400 °C", "optB88-vdW": "250 to 400 °C", "RPBE": "none"}}}